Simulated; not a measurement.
{"formula": "YSc3Al8", "space_group": "P3m1", "property": "optical response and colour of a metal", "method": {"name": "r²SCAN", "program": "dft", "known_error": "In our tests on 21 metals, its reflectance near 633 nm missed the measured one by 4 percentage points in the median, but by 19 to 28 in copper, TiN and AuAl₂, and in an earlier test by 38 in VN."}, "notes": ["The spectrum is that of independent particles, without local fields or spin–orbit coupling. The free electrons' damping isn't calculated, but taken as 0.1 eV. The transitions between bands are smeared by 0.1 eV, and their lifetimes, which would smooth peaks and dips, are left out.", "A reflectance is a flat surface's at normal incidence, and the colour is that of its mirror reflection in daylight. They and ε are means over polarisations. The film is free-standing and has that mean ε, and the sunlight is AM1.5G. The sphere is far smaller than the wavelength, and a value for a range is a mean over photon energy. The dip is the lowest clear local minimum from 390 to 750 nm, and its place is only rough.", "The lowest plasmon is taken as the first energy at which ε₁ rises through zero with an ε₂ under 2, or under 5 if that zero is sharp. The strongest peak of energy loss can lie far higher. Over 8 eV ε₁ often grazes zero, so the plasmon can be many eV wide, and another zero could have counted. Its energy hasn't been tested against measurement."], "caution": "The crystal's structure or ground state is in some doubt; see the notes after the results.", "structure": {"cell": {"a": 5.379, "c": 8.882}, "sites": [["Y", "1a", 0, 0, 0], ["Sc", "1a", 0, 0, 0.3682], ["Sc", "1b", "1/3", "2/3", 0.5], ["Sc", "1b", "1/3", "2/3", 0.8615], ["Al", "1c", "2/3", "1/3", 0.435], ["Al", "1c", "2/3", "1/3", 0.9324], ["Al", "3d", 0.4961, 0.5039, 0.1884], ["Al", "3d", 0.8372, 0.1628, 0.6799]], "relaxed_in": "r²SCAN", "starting_structure": "a calculated one from the Alexandria database"}, "values": {"unscreened_plasma_energy_of_free_electrons_eV": 3.91, "least_unscreened_plasma_energy_over_polarisations_eV": 3.81, "polarisation_of_plasmon_and_onset": "none, as they are those of the mean ε", "lowest_plasmon_eV": 14.88, "interband_onset_eV": null, "reflectance_percent": {"450 nm": 55, "550 nm": 56, "633 nm": 59, "650 nm": 58}, "permittivity_at_633_nm": {"ε1": 0.33, "ε2": 29}, "dip_in_reflectance": {"wavelength_nm": 430, "reflectance_percent": 54}, "interband_ε2": {"0.5 eV": 71, "0.75 eV": 39, "1 eV": 38, "1.25 eV": 24, "1.5 eV": 23, "2 eV": 27, "3 eV": 19, "5 eV": 8.8}, "colour_CIELAB": {"L*": 80, "a*": 1, "b*": 2, "C*": 2}, "sunlight_absorbed_by_an_opaque_piece_percent": 40, "daylight_through_a_10_nm_film_percent": 18, "width_of_hyperbolic_range_eV": 0.0, "absorption_of_a_small_sphere_in_water_um2_per_um3": {"400 to 700 nm": 12, "700 to 1350 nm": 4.9}, "mean_interband_ε2_from_800_to_2500_nm": 36}, "ground_state": {"method": "r²SCAN", "program": "dft", "energy_above_hull_meV_per_atom": 16, "magnetic_order": "none"}, "notes_on_the_results": {"notes": ["The free electrons' plasma energy is 3.91 eV (3.8 across c and 4.1 along c). The mean ε₁ first rises through zero at 1.34 eV, but with an ε₂ of 23 that is too damped to count as a plasmon. The lowest zero that is sharp, or has little loss, is the plasmon at 14.88 eV.", "Up to 8 eV, the mean ε₂ of the transitions between bands has a local peak of 29 at 1.9 eV. It is already over 1 at 0.3 eV, the lowest energy that is looked at, so no onset is given. A clear window, in which it stays under 1 just above the plasmon, is looked for only where the plasmon lies under 5 eV.", "At 633 nm, depending on the polarisation, it reflects 61% across c and 55% along c, a contrast of 5 points by the unrounded values.", "The absorption of a small sphere of it in water has no strong, clear peak between 0.5 and 5 eV, but rises to 58 μm² per μm³ by 5 eV. The sphere's plasmon needs ε₁ near −3.5 and a small ε₂.", "From 1.20 eV to 1.72 eV, ε₁ is negative for one polarisation and positive for another, and that is the widest of several such stretches. But to count as hyperbolic it has to be larger in size than ε₂ in both, and no such range is 0.05 eV wide. Within that stretch it comes nearest at 1.45 eV, where ε is 9.3 + 23i across c and −8.4 + 21i along c.", "The remaining notes are on the crystal's structure and ground state.", "Another structure of this formula, one from Alexandria in space group R3m, lies 9 meV per atom below the crystal."]}, "run_times": {"this_property": ["r²SCAN single point with independent-particle optics (12 atoms, 320 k-points, 121 bands, k·p interpolation between the k-points): 75 s on 4 vCPUs (AMD EPYC)."]}}